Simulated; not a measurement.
{"formula": "AgCrSe2", "space_group": "R3m", "property": "shifts of the vibrations at Γ with pressure", "method": {"name": "harmonic modes at Γ, from force constants by displacements in r²SCAN, in cells with 2% less and more volume, with the shape and atoms relaxed, in the same magnetic order", "program": "The DFT code, with our own scripts for the modes and their slopes", "known_error": "We haven't tested a magnet's slopes against measurement, but in 14 insulators without moments, half of 62 measured slopes, all under 10 cm⁻¹ per GPa, were met within 0.4."}, "notes": ["A Grüneisen parameter is −d ln ν/d ln V, and a slope is that times the frequency over the bulk modulus, both at zero pressure and 0 K.", "Under 50 cm⁻¹ neither a Grüneisen parameter nor a slope counts as a value, since a small error in the forces can change them much.", "In our tests, two codes' Grüneisen parameters differed by up to 0.15 for lines above 170 cm⁻¹, and mostly by up to 0.4 for those from 90 to 150, and none under 90 was compared. For a line near 90 cm⁻¹ that pressure softens fast, they were −5.9 and −4.4.", "Polar modes are taken at their transverse frequencies.", "The remaining notes are on the crystal's structure and ground state.", "r²SCAN can choose the wrong magnetic order, or give one to a crystal that really has none."], "caution": "The crystal's structure or ground state is in some doubt; see the notes after the results.", "values": {"highest_mode_slope_cm-1_per_GPa": 4.7, "highest_mode_gruneisen_parameter": 1.15, "least_gruneisen_parameter_of_modes_from_50_cm-1": 1.15, "modes": [{"frequency_cm-1": 41, "symmetry": "E", "allowed_in": "Raman and infrared", "gruneisen_parameter": null, "slope_cm-1_per_GPa": null, "kinetic_energy_and_motion": "Ag 65%, Se 24%"}, {"frequency_cm-1": 148, "symmetry": "E", "allowed_in": "Raman and infrared", "gruneisen_parameter": 1.3, "slope_cm-1_per_GPa": 2.8, "kinetic_energy_and_motion": "Se 99%"}, {"frequency_cm-1": 153, "symmetry": "A1", "allowed_in": "Raman and infrared", "gruneisen_parameter": 2.2, "slope_cm-1_per_GPa": 4.8, "kinetic_energy_and_motion": "Ag 56%, Se 38%; stretches Ag–Se"}, {"frequency_cm-1": 204, "symmetry": "A1", "allowed_in": "Raman and infrared", "gruneisen_parameter": 1.46, "slope_cm-1_per_GPa": 4.3, "kinetic_energy_and_motion": "Se 80%; stretches Ag–Se and Cr–Se"}, {"frequency_cm-1": 251, "symmetry": "E", "allowed_in": "Raman and infrared", "gruneisen_parameter": 1.37, "slope_cm-1_per_GPa": 4.9, "kinetic_energy_and_motion": "Cr 73%, Se 27%; stretches Cr–Se"}, {"frequency_cm-1": 285, "symmetry": "A1", "allowed_in": "Raman and infrared", "gruneisen_parameter": 1.15, "slope_cm-1_per_GPa": 4.7, "kinetic_energy_and_motion": "Cr 67%, Se 33%; stretches Cr–Se"}], "bulk_modulus_GPa": 69, "percent_change_of_axes_for_1_percent_of_volume": {"a": 0.41, "c": 0.17}}, "measured": ["Measured: bulk modulus 57.8 GPa (roughly, at room temperature, from ultrasonic speeds of sound)."], "structure": {"cell": {"a": 3.729, "c": 21.108}, "sites": [["Ag", "3a", 0, 0, 0], ["Cr", "3a", 0, 0, 0.1511], ["Se", "3a", 0, 0, 0.417], ["Se", "3a", 0, 0, 0.8801]], "relaxed_in": "r²SCAN", "starting_structure": "a measured one from the Crystallography Open Database"}, "ground_state": {"method": "r²SCAN", "program": "dft", "energy_above_hull_meV_per_atom": 0, "magnetic_order": "antiferromagnetic"}, "notes_on_the_results": {"notes": ["A separate calculation of its harmonic spectrum, by frozen waves, found no imaginary mode at its own wavevectors.", "The remaining notes are on the crystal's structure and ground state.", "Learned potentials relaxed some other structures of this formula and put them higher, and DFT didn't calculate them, so one may still be lower.", "Without a U, the gap in r²SCAN of a compound with moments on an open d shell can be several times too narrow."]}, "run_times": {"this_property": ["r²SCAN relaxation in a fixed cell, 5 runs (8 atoms, 256 k-points, spin-polarised): from 10 s (1 step) to 20 s (4 steps) on 16 vCPUs (AMD EPYC), summing to 71 s.", "r²SCAN finite-difference Γ-point phonons with their ground state, 4 runs (8 atoms, spin-polarised): from 60 s (169 k-points) to 6.4 min (675 k-points) on 16 vCPUs (AMD EPYC), summing to 15 min.", "Together these used 4.4 vCPU-hours."]}}